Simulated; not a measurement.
{"formula": "CoNi2", "space_group": "P2_1/m", "property": "orbital make-up of the electronic states", "method": {"name": "r²SCAN, with Löwdin's projections of the states", "program": "our DFT code", "known_error": "In our tests on 61 crystals, our DFT code and VASP agreed within 0.05 eV on a centre and 1 point on a share nine times in ten, but another choice of orbitals often changes a share by 10 to 60% of itself, and typically moves a centre by 0.1 eV, or by 0.3 for an early metal's d and 0.7 for a metal's p."}, "notes": ["Our DFT code projects the states on free atoms' orbitals, made orthogonal by Löwdin's method, and our own script averages over energy, so counts and shares are approximate.", "A shell's centre is the mean energy of the middle 80% of its filled states, over all its element's atoms, and its marks are the means around their 10% and 90% points. Its count includes its share of the bonds, so a formally empty shell has one too.", "Energies are from the Fermi level, and states are counted down to −12 eV. A shell may have gaps between its marks, so its centre is a mean and needn't be a level. Weight in a distant band can pull a mark far out, and the centre too.", "Densities of states are of both spins, and are converged to about 5%, except beside narrow peaks and in dips. Those at the Fermi level are averaged over about 0.1 eV, so beside a steep edge they take in its tail.", "The rest of the states lies in shells that aren't named, such as most elements' outer s, or in no orbital, as between the atoms. Most metals' empty p shells aren't projected on, so their neighbours' counts and shares take in part of that weight.", "The remaining notes are on the crystal's structure and ground state.", "r²SCAN puts the magnetic metals Cr, Fe and Co too low in energy beside many of their compounds, so one that has been made can seem unstable, most of all where that element is among its competing phases.", "r²SCAN can give a metal moments that are too large, or that the real one lacks, and can choose the wrong order."], "values": {"filled_shells": {"Co 3d": {"electrons_per_atom": 7.7, "centre_eV": -2.95, "lower_mark_eV": -5.0, "upper_mark_eV": -0.9}, "Ni 3d": {"electrons_per_atom": 8.8, "centre_eV": -2.42, "lower_mark_eV": -4.5, "upper_mark_eV": -0.9}}, "states_at_the_fermi_level_per_eV_per_atom": 1.07, "mean_states_per_eV_per_atom_in_ranges_from_the_fermi_level": {"−1.5 to 0 eV": 1.49, "−0.3 to 0 eV": 1.01, "0 to 0.3 eV": 1.07, "0 to 1.5 eV": 0.87}, "shares_at_the_fermi_level_percent": {"Ni 3d": 57, "Co 3d": 34, "the rest": 9}, "states_at_the_fermi_level_per_eV_per_atom_of_its_element": {"Co 3d": 1.1, "Ni 3d": 0.91}}, "structure": {"cell": {"a": 4.291, "b": 2.445, "c": 6.041, "beta": 90.3}, "sites": [["Co", "2e", 0.0864, 0.25, 0.3331], ["Ni", "2e", 0.4148, 0.25, 0.665], ["Ni", "2e", 0.7504, 0.25, 0.0013]], "relaxed_in": "r²SCAN", "starting_structure": "a calculated one from the Alexandria database"}, "ground_state": {"method": "r²SCAN", "program": "our DFT code", "energy_above_hull_meV_per_atom": 26, "magnetic_order": "ferromagnetic"}, "notes_on_the_results": {"notes": ["Within 1.5 eV of the Fermi level the density of states, per eV and atom and averaged over about 0.1 eV, is highest (2.97) at −1.35 eV. Within 1.5 eV of the Fermi level it is lowest (0.33) at the upper end of that range.", "The remaining notes are on the crystal's structure and ground state.", "Another structure of this formula, one from Alexandria in space group Immm, lies 21 meV per atom below the crystal."]}, "run_times": {"this_property": ["Our DFT code, r²SCAN single point with density of states (6 atoms, 672 k-points, 4,455-point k-mesh for the density of states, spin-polarised): 64 s on 16 vCPUs (AMD EPYC)."]}}